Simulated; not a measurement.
{"formula": "BaAs2O6", "space_group": "C2/c", "property": "point defect", "of": {"defect": "Mo on As's site", "site": ["As", "4e", 0, 0.6878, 0.25]}, "method": {"name": "r²SCAN supercell at one k-point, searched from several starting structures in PBEsol, corrected for its size, and set against HSE06's band edges", "program": "VASP 6.6.1, with our DFT code for the band edges and the permittivity, and pydefect 0.10.1 for the correction", "known_error": "Twenty donors' levels were 0.15 eV from measured ones on average, but the seven deeper than 0.1 eV were 0.4 off and the worst 1.4; formation energies were 0.5 eV off for Schottky and Frenkel pairs, nearly all in halides, and a like calculation of neutral oxygen vacancies was 0.8 eV off."}, "notes": ["Each charge's spin was chosen at a k-point that splits degenerate levels, and in PBEsol unless another came close there, so a higher one may be the true one. Only the nearest neighbours are listed, so longer bonds may be left out.", "The remaining notes are on the crystal's structure and ground state.", "A real form can lie above another if it is made at high pressure or temperature. DFT can also misrank two forms, as r²SCAN puts rutile above anatase, and hcp Co above bcc.", "The gap in r²SCAN is typically 20 to 30% too narrow, by our tests."], "caution": "Some of these results are doubtful; see the notes after them.", "structure": {"cell": {"a": 7.358, "b": 17.848, "c": 4.991, "beta": 128.47}, "sites": [["Ba", "4e", 0, 0.1442, 0.25], ["As", "4e", 0, 0.5344, 0.25], ["As", "4e", 0, 0.6878, 0.25], ["O", "8f", 0.1443, 0.2678, 0.6459], ["O", "8f", 0.1776, 0.4695, 0.6059], ["O", "8f", 0.1834, 0.3844, 0.0374]], "relaxed_in": "r²SCAN", "starting_structure": "a calculated one from the Materials Project"}, "values": {"stable_charges": null, "transition_levels": null, "formation_energy_with_fermi_level_at_valence_band_top_eV": null, "formation_energy_with_fermi_level_in_mid_gap_eV": null}, "ground_state": {"method": "r²SCAN", "program": "our DFT code", "energy_above_hull_meV_per_atom": 10, "magnetic_order": "none"}, "notes_on_the_results": {"notes": ["Charges from +1 to −3 were calculated, in a supercell of 72 atoms whose images lie 9.8 Å apart. There, at one mean-value k-point, away from Γ, VASP relaxed 20 defect structures with PBEsol, and then, with r²SCAN, the best at each charge that the defect held. A relaxation stops, often at its first step in the second functional, once it is predicted to gain under 4 meV more in the first or 8 meV in the second, and that gain is counted. One that runs out of steps may have up to 50 meV left. The size correction (after Kumagai and Oba) uses a static permittivity of 9.1 to 10.0 by axis. Of two sites it is on the one that is lowest at a charge of +1, by 0.96 eV in PBEsol. Its other charges were started only there, and on another site its levels may differ.", "The band edges are HSE06's, by our DFT code, 5.0 eV apart. Aligned by the mean electrostatic potential, HSE06's valence-band top lies 0.79 eV below r²SCAN's, and its conduction-band bottom 0.42 eV above r²SCAN's, whose gap is 3.80 eV with the supercell's settings. Unless it is said below, a deep level stays put while those edges move, so its depth changes by that edge's shift.", "The defect's levels aren't settled, since at a charge of −3 the whole cell rearranged. Started from the same rearrangement, the perfect supercell gains nothing that matters in PBEsol, so the rearrangement is the defect's own, and reaches too far for this cell.", "The study goes on without counting those runs of the defect, so none of the numbers below is settled. As the Fermi level rises through the gap, the defect's charge goes from +1 to 0, then −1, then −2. (+1/0) lies 3.07 eV above the valence-band top and 1.94 eV below the conduction-band bottom. (0/−1) lies 3.41 eV above the valence-band top and 1.59 eV below the conduction-band bottom. (−1/−2) lies 4.12 eV above the valence-band top and 0.88 eV below the conduction-band bottom. A missing state could only deepen the donor level.", "At a charge of +1, it has 4 O at 1.73 to 1.91 Å, where As had 4 O at 1.65 to 1.77 Å. At a charge of 0, with one unpaired electron and 80% of the atoms' spin on one Mo, it has 4 O at 1.77 to 1.93 Å, where As had 4 O at 1.65 to 1.77 Å. At a charge of −1, it has 5 O at 1.73 to 2.00 Å, where As had 4 O at 1.65 to 1.77 Å, and lies 0.3 Å off the site, and one O atom has moved 0.9 Å towards the defect's site. At a charge of −2, with one unpaired electron and 78% of the atoms' spin on one Mo, it has 5 O at 1.72 to 2.02 Å, where As had 4 O at 1.65 to 1.77 Å, and 3 O atoms have moved 0.6 to 0.7 Å off their sites.", "Formation energy, not settled: 0.58 eV with the Fermi level in mid-gap (−1.92 eV at the valence-band top and −1.33 eV at the conduction-band bottom), under the conditions of growth that favour the defect most, with chemical potentials, counted from the elements at 0 K, of −4.48 eV for Mo and −1.26 eV for As, in equilibrium with solid As₂O₃ from the Materials Project, solid Mo₉O₂₆ from the Materials Project and solid BaMoO₄ from the Materials Project. Where the energy is below zero, the defect would form until it had moved the Fermi level.", "At a charge of 0 the defect can capture a hole from the valence-band top, which frees 3.07 eV. Its luminescence isn't settled, since its levels aren't, so these numbers are only for information. The atoms then move, by 2.8 amu^½ Å in mass-weighted distance, and give 1.00 eV to phonons, so the emission peaks at 2.06 eV. Of that relaxation, 0.40 eV is the correction for the cell's size, mostly for the ions' polarisation beyond it. The motion and its forces are only those within the cell. By the forces that set off that motion, the phonons' mean energy is 68 meV, and so the Huang–Rhys factor is 15. That makes the band 0.62 eV wide at half its height in the cold, and 0.66 eV at 300 K. The two states' parabolas cross 1.1 eV up, which is the classical barrier to capture without light. Any error in HSE06's gap passes into these energies.", "At a charge of −3 at least one starting structure didn't settle, or rearranged the whole cell, and is left out. Where Mo has a partly filled d or f shell, its levels are less sure, since r²SCAN misplaces such a shell.", "These further numbers aren't settled. Another state at a charge of −3 isn't counted, since the whole cell rearranged. If it is counted, then by r²SCAN's own states, at +1, 0, −1, −2 and −3, (−2/−3) lies 0.35 eV below the conduction-band bottom.", "The remaining notes are on the crystal's structure and ground state.", "The crystal lies 10 meV per atom above another structure of this formula, one built by analogy with a form of SrAs₂O₆, in space group P6_3/mcm."]}, "run_times": {"this_property": ["Our DFT code, r²SCAN single point (18 atoms, 36 k-points): 9 s on 4 vCPUs (AMD EPYC).", "Our DFT code, HSE06 single point (18 atoms, 24 k-points): 38 s on 16 vCPUs (AMD EPYC).", "Our DFT code, r²SCAN single point with band energies (18 atoms, 72 k-points, bands at 4 k-points): 16 s on 4 vCPUs (AMD EPYC).", "Our DFT code, r²SCAN DFPT Γ-point phonons, permittivity and Born charges with their ground state (18 atoms, 36 k-points, further k-points of its own for the field's response): 40 s on 16 vCPUs (AMD EPYC).", "pydefect, finite-size charge corrections, 24 runs: 2 s each on 4 vCPUs, summing to 48 s.", "Its runs, timed or not, include those on the perfect crystal, and any on an element, but not those behind its hull of competing phases."]}}